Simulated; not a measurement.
{"formula": "CsIrP", "space_group": "P4/nmm", "property": "optical response and colour of a metal", "method": {"name": "r²SCAN+rVV10", "program": "dft", "known_error": "In our tests on 21 metals, its reflectance near 633 nm missed the measured one by 4 percentage points in the median, but by 19 to 28 in copper, TiN and AuAl₂, and in an earlier test by 38 in VN."}, "notes": ["The spectrum is that of independent particles, without local fields or spin–orbit coupling. The free electrons' damping isn't calculated, but taken as 0.1 eV. The transitions between bands are smeared by 0.1 eV, and their lifetimes, which would smooth peaks and dips, are left out.", "A reflectance is a flat surface's at normal incidence, and the colour is that of its mirror reflection in daylight. They and ε are means over polarisations. The film is free-standing and has that mean ε, and the sunlight is AM1.5G. The sphere is far smaller than the wavelength, and a value for a range is a mean over photon energy. The dip is the lowest clear local minimum from 390 to 750 nm, and its place is only rough.", "These are the figures of the magnetic order that is given, and can change much with that order. The plasma energy and colour can be far off if the moments are false. Local fields would change ε most for light polarised perpendicular to its layers.", "The lowest plasmon is taken as the first energy at which ε₁ rises through zero with an ε₂ under 2, or under 5 if that zero is sharp."], "caution": "The crystal's structure or ground state is in some doubt; see the notes after the results.", "structure": {"origin_choice": 2, "cell": {"a": 3.959, "c": 11.815}, "sites": [["Cs", "2c", 0.25, 0.25, 0.284], ["Ir", "2a", 0.75, 0.25, 0], ["P", "2c", 0.25, 0.25, 0.8928]], "relaxed_in": "r²SCAN+rVV10", "starting_structure": "a calculated one from the Alexandria database"}, "values": {"unscreened_plasma_energy_of_free_electrons_eV": 2.76, "least_unscreened_plasma_energy_over_polarisations_eV": 1.04, "polarisation_of_plasmon_and_onset": "across c", "lowest_plasmon_eV": null, "interband_onset_eV": null, "reflectance_percent": {"450 nm": 36, "550 nm": 25, "633 nm": 25, "650 nm": 26}, "permittivity_at_633_nm": {"ε1": 4.3, "ε2": 4.9}, "dip_in_reflectance": {"wavelength_nm": 580, "reflectance_percent": 24}, "interband_ε2": {"0.5 eV": 13, "0.75 eV": 6.6, "1 eV": 5.8, "1.25 eV": 5.7, "1.5 eV": 5.8, "2 eV": 4.7, "3 eV": 6.2, "5 eV": 3.9}, "colour_CIELAB": {"L*": 59, "a*": 1, "b*": -12, "C*": 12}, "sunlight_absorbed_by_an_opaque_piece_percent": 67, "daylight_through_a_10_nm_film_percent": 57, "width_of_hyperbolic_range_eV": 0.3, "absorption_of_a_small_sphere_in_water_um2_per_um3": {"400 to 700 nm": 17, "700 to 1350 nm": 11}, "mean_interband_ε2_from_800_to_2500_nm": 6.6}, "ground_state": {"method": "r²SCAN+rVV10", "program": "dft", "energy_above_hull_meV_per_atom": 0, "magnetic_order": "ferromagnetic", "kind_of_order_is_decided_in_this_method": false}, "notes_on_the_results": {"notes": ["The free electrons' plasma energy is 2.76 eV (3.3 across c and 1.0 along c). The plasmon is given for light polarised across c, where the crystal conducts best. That polarisation's ε₁ first rises through zero at 1.16 eV, but with an ε₂ of 6.8 that is too damped to count as a plasmon. That polarisation has no plasmon up to 18 eV.", "Up to 8 eV, the mean ε₂ of the transitions between bands has local peaks of 10 at 2.6 eV, 6.4 at 4.0 eV and 4.0 at 6.7 eV. For light polarised across c, the ε₂ of the transitions between bands is already over 1 at 0.3 eV, the lowest energy that is looked at, so no onset is given.", "At 633 nm, depending on the polarisation, it reflects 26% across c and 23% along c, a contrast of 3 points.", "Between 0.5 and 5 eV, a small sphere of it in water absorbs with its most prominent peak at 3.16 eV, where its cross-section for each volume is 33 μm² per μm³ and ε is 1.0 + 5.8i for the polarisation that absorbs most. By 5 eV that cross-section has risen further, to 68. The sphere's plasmon needs ε₁ near −3.5 and a small ε₂.", "From 0.52 eV to 0.82 eV the crystal is hyperbolic: ε₁ is negative for one polarisation and positive for another, and in both larger in size than ε₂. The loss matters least at 0.75 eV, where ε is −13 + 10i across c and 6.1 + 5.0i along c. Its lower end is set by the positive ε₁, and just beyond it ε is 5.3 + 5.4i along c. Its upper end is set by the negative ε₁, and just beyond it ε is −8.3 + 8.6i across c.", "The remaining notes are on the crystal's structure and ground state.", "The magnetic order is undecided, since no order with opposed spins was tried. DFT often gives a metal weak moments that the real one lacks, so this one's may not be real."]}, "run_times": {"this_property": ["r²SCAN+rVV10 single point with independent-particle optics (6 atoms, 486 k-points, 93 bands, k·p interpolation between the k-points, spin-polarised): 3.2 min on 4 vCPUs (Intel Xeon)."]}}